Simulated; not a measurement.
{"formula": "Sr8NiIn2", "space_group": "C2/m", "property": "electric field gradients and quadrupole couplings", "method": {"name": "r²SCAN", "program": "our DFT code", "known_error": "In our tests on 74 crystals, none a known magnet or with a U, 83 quadrupole couplings lay typically 10% from the measured ones, but small ones can be far off, and in four salts with nearly degenerate d orbitals Fe's Mössbauer splittings were mostly 1.6 to 3 times too large."}, "notes": ["The gradients are for atoms at rest. Vzz is the tensor's principal value of largest size. A coupling is the size of eQVzz/h, for the isotope's tabulated quadrupole moment Q (Stone, IAEA, INDC(NDS)-0833, 2021). A site's number counts its element's sites in the structure's order.", "Spin–orbit coupling is left out, which can move the gradients at and beside In. In our tests it moved some heavy elements' by next to nothing, and Bi's in Bi₂Se₃ by over half.", "The gradient at Ni is less sure than the known error says. In our repeats of gradients over 0.3 × 10²¹ V/m² that passed our other checks, our DFT code's and VASP's sizes differed by over a quarter at 17 of 48 sites of Ni and 12 of 44 of Ir, against 4% of all others.", "The remaining notes are on the crystal's structure and ground state.", "r²SCAN can give a metal moments that are too large, or that the real one lacks, and can choose the wrong order."], "caution": "Some of these results are doubtful; see the notes after them.", "structure": {"cell": {"a": 24.154, "b": 4.548, "c": 8.84, "beta": 93.3}, "sites": [["Sr", "4i", 0.0992, 0, 0.5247], ["Sr", "4i", 0.1238, 0, 0.0176], ["Sr", "4i", 0.2663, 0, 0.3022], ["Sr", "4i", 0.4919, 0, 0.7813], ["Ni", "2a", 0, 0, 0], ["In", "4i", 0.3394, 0, 0.6944]], "relaxed_in": "r²SCAN", "starting_structure": "a calculated one from the Alexandria database"}, "values": {"sites": {"Sr1": {"Vzz_1e21_V_per_m2": 4.36, "asymmetry": 0.49, "isotope": "87Sr", "quadrupole_coupling_size_MHz": 32.2, "highest_NQR_line_MHz": 5.26}, "Sr2": {"Vzz_1e21_V_per_m2": -3.38, "asymmetry": 0.97, "isotope": "87Sr", "quadrupole_coupling_size_MHz": 25.0, "highest_NQR_line_MHz": 3.82}, "Sr3": {"Vzz_1e21_V_per_m2": 2.97, "asymmetry": 0.38, "isotope": "87Sr", "quadrupole_coupling_size_MHz": 21.9, "highest_NQR_line_MHz": 3.61}, "Sr4": {"Vzz_1e21_V_per_m2": null}, "Ni": {"Vzz_1e21_V_per_m2": -1.96, "asymmetry": 0.02, "isotope": "61Ni", "quadrupole_coupling_size_MHz": 7.66, "highest_NQR_line_MHz": 3.83}, "In": {"Vzz_1e21_V_per_m2": 7.5, "asymmetry": 0.66, "Vzz_axis": "along b", "isotope": "115In", "quadrupole_coupling_size_MHz": 140, "highest_NQR_line_MHz": 22.5}}}, "ground_state": {"method": "r²SCAN", "program": "our DFT code", "energy_above_hull_meV_per_atom": 99, "magnetic_order": "ferromagnetic", "kind_of_order_is_decided_in_this_method": false}, "notes_on_the_results": {"notes": ["The run for the nuclei lost most of the crystal's weak moments, so its values aren't those of the magnetic state.", "In 10²¹ V/m², Vzz comes out as +2.02 (asymmetry 0.19) at Sr4. That isn't given as a value, since it changes much with the k-points.", "At In, a coarser mesh of k-points changes the gradient by 17%.", "By Löwdin's projections, In's p orbital along the axis of Vzz holds 0.77 electrons, and the two across it 0.94 each on average. These counts move charge from anions to cations, so they compare only between sites with like neighbours, and to about 0.03 electron. In our tests an imbalance of under 0.2 electron followed the gradient poorly.", "At Sr1, Sr2, Sr3 and Ni, a coarser mesh of k-points may change the gradient by up to a quarter, or by 0.04 × 10²¹ V/m² where it is small.", "Where the asymmetry is near 1, Vzz's sign and axis say little.", "The remaining notes are on the crystal's structure and ground state.", "The magnetic order is undecided, since a rougher run with opposed spins, which are slight within the atomic spheres, ended near or below parallel spins and wasn't followed up."]}, "run_times": {"this_property": ["Our DFT code, r²SCAN single point with electric field gradients, 2 runs (11 atoms, spin-polarised): 7.7 min (400 k-points) and 15 min (225 k-points) on 16 vCPUs (AMD EPYC).", "Our DFT code, r²SCAN single point (11 atoms, 225 k-points, spin-polarised): 14 min on 16 vCPUs (AMD EPYC).", "Together these used 9.8 vCPU-hours."]}}